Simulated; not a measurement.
{"formula": "Nb2Si2O8(SO4)", "space_group": "Cc", "property": "refractive index and optical absorption", "method": {"name": "r²SCAN by independent particles, moved to HSE06's gap, without excitons, local fields, phonons or spin–orbit coupling", "program": "dft", "known_error": "In our tests on 54 crystals with direct gaps over 1.2 eV, it missed the refractive index measured below the gap by 3% on average, while Abbe numbers were about a quarter too high, and absorption near the edge was often only half the measured."}, "notes": ["The onsets share the error of HSE06's gap. In our tests on 35 oxides of early transition metals to which it gave over 4 eV, HSE06's gap was always wider than the measured one, mostly an edge of absorption, by 1.0 eV on average.", "Coordinates of k are in the reciprocal axes of the conventional cell.", "The remaining notes are on the crystal's structure and ground state.", "In a wide-gap oxide of Ti, V, Nb, Ta, Mo or W, the gap in r²SCAN is typically 0 to 15% below the measured edge of absorption, by our tests."], "structure": {"cell": {"a": 15.338, "b": 8.8, "c": 9.1, "beta": 125.23}, "sites": [["Nb", "4a", 0, 0.233, 0], ["Nb", "4a", 0.2248, 0.2521, 0.6648], ["Si", "4a", 0.1117, 0.0326, 0.8315], ["Si", "4a", 0.2487, 0.3897, 0.3346], ["S", "4a", 0.4676, 0.1054, 0.8338], ["O", "4a", 0.0338, 0.1399, 0.8559], ["O", "4a", 0.031, 0.0678, 0.1514], ["O", "4a", 0.0646, 0.3324, 0.4955], ["O", "4a", 0.1374, 0.3239, 0.1627], ["O", "4a", 0.1803, 0.0788, 0.5012], ["O", "4a", 0.1839, 0.1389, 0.7979], ["O", "4a", 0.2534, 0.3614, 0.5148], ["O", "4a", 0.2533, 0.4292, 0.8053], ["O", "4a", 0.3495, 0.3054, 0.3564], ["O", "4a", 0.3775, 0.18, 0.8263], ["O", "4a", 0.4591, 0.0585, 0.3513], ["O", "4a", 0.4604, 0.1354, 0.6701]], "relaxed_in": "r²SCAN", "starting_structure": "a calculated one from the Materials Project"}, "values": {"refractive_index_at_long_wavelengths": 1.77, "electronic_permittivity": 3.13, "refractive_index_at_589_nm": 1.81, "refractive_index_at_589_nm_by_polarisation": {"at 46° from a": 1.78, "along b": 1.82, "at 10° from c": 1.83}, "birefringence_at_long_wavelengths": 0.041, "birefringence_at_589_nm": 0.047, "abbe_number": 28, "onset_of_direct_absorption_at_1_per_μm_eV": 4.93, "onset_above_band_gap_eV": 0.08, "onset_of_direct_absorption_at_10_per_μm_eV": 5.33, "direct_absorption_at_589_nm_per_μm": 0, "efficiency_of_an_ideal_solar_cell_0.5_μm_thick_by_direct_absorption_percent": 0.0}, "ground_state": {"method": "r²SCAN", "program": "dft", "energy_above_hull_meV_per_atom": 0, "magnetic_order": "none"}, "notes_on_the_results": {"notes": ["Every transition is moved up by 1.13 eV, which makes the least direct gap 4.88 eV, as in HSE06. The band gap in HSE06 is 4.84 eV, and without phonons nothing is absorbed between the two.", "The transition across r²SCAN's least direct gap, at a point near k = (0.21, 0, −0.08), is weak: its Kane energy 2|p|²/m is 0.04 eV, as a mean over polarisations. The first transition at that point whose mean Kane energy is 1 eV or more lies 1.01 eV higher.", "Some polarisation reaches 1 per μm at 4.89 eV, and at 5.22 eV all of them do, a spread of 0.33 eV. The first polarisation lies along c and the last perpendicular to the bc plane, 90° apart.", "Up to 12 eV, the mean ε₂, smoothed, has a peak of 5.0 at 6.1 eV."]}, "run_times": {"this_property": ["HSE06 single point with band energies (34 atoms, 16 k-points, bands at 6 k-points): 75 s on 16 vCPUs (AMD EPYC).", "r²SCAN single point with independent-particle optics, 2 runs (34 atoms, 45 k-points): 31 s (1 k-point for the optics, 80 empty bands) and 9.0 min (126 empty bands) on 16 vCPUs (AMD EPYC).", "Together these used 2.9 vCPU-hours."]}}